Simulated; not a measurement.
{"formula": "TbYbS3", "space_group": "Cmcm", "property": "relaxed structure and formation energy", "method": {"name": "r²SCAN", "program": "our DFT code", "known_error": "On compounds of trivalent lanthanides with 4f in the core in our tests, it missed measured volumes by 1.5% and five formation enthalpies by 0.1 eV per atom on average. Its competing phases and elements may have used any of our builds. Put on one zero, their energies agreed within 0.13 meV per atom in nine of ten, but about one magnetic run in fifty ended in another state."}, "notes": ["A learned potential took the relaxation's first steps, and DFT finished it. No distortion of lower symmetry was looked for, except any that an order of spins or orbitals brings, so the crystal may be unstable against one.", "The values with spin–orbit coupling rest on a further run, with no atom moved and the spins started along c. All the others leave it out.", "The hull is built from a list of measured and predicted phases of these elements, in the same method. Most of those were relaxed by a learned potential and then loosely by DFT, which in a few left the potential's cell as it was.", "A label such as S1 counts that element's sites, in the structure's order.", "Tb is calculated as trivalent, with its 4f electrons held in the core, so their moment and levels are left out. Its PAW file is pslibrary's, regenerated with an added f projector that was set by agreement with VASP.", "Its gap is called direct or indirect in the zone of the magnetic cell, which is twice as large as the crystal's primitive cell and folds its bands.", "Beside the open 4f shell of trivalent Ce, Eu or Yb, the gap in r²SCAN usually opens at the 4f levels, and was 4 to 8 times too narrow in our tests on five oxides.", "Its values with spin–orbit coupling are our DFT code's without it, plus the changes that VASP finds in r²SCAN, since our DFT code can't add it with our PAW files that hold 4f electrons in the core.", "r²SCAN can choose the wrong magnetic order, or give one to a crystal that really has none."], "structure": {"cell": {"a": 3.8, "b": 12.503, "c": 9.406}, "sites": [["Tb", "4c", 0, 0.2509, 0.25], ["Yb", "4a", 0, 0, 0], ["S", "4c", 0, 0.9062, 0.25], ["S", "8f", 0, 0.3547, 0.5702]], "relaxed_in": "r²SCAN", "before_relaxation": {"source": "a guess, made by putting other elements into another crystal's structure, and relaxing or resizing it with learned potentials", "space_group": "Cmcm", "cell": {"a": 3.782, "b": 12.473, "c": 9.399}, "sites": [["Tb", "4c", 0, 0.2512, 0.25], ["Yb", "4a", 0, 0, 0], ["S", "4c", 0, 0.9076, 0.25], ["S", "8f", 0, 0.3563, 0.5678]]}}, "values": {"formation_energy_eV_per_atom": -2.216, "energy_above_hull_meV_per_atom": 34, "band_gap_eV": 0.08, "gap_is_direct": false, "least_direct_gap_eV": 0.18, "density_g_per_cm3": 6.36, "volume_Å3_per_atom": 22.35, "magnetic_order_without_the_4f_moments_of_Tb": "antiferromagnetic", "kind_of_order_is_decided_in_this_method": true, "net_moment_without_the_4f_moments_of_Tb_μB_per_formula_unit": 0.0, "formation_energy_with_spin_orbit_eV_per_atom": -2.221, "band_gap_with_spin_orbit_eV": 0.0, "dimensions_of_bonding": 3, "is_polar": false, "nearest_neighbours_Å": {"Yb–S": 2.63, "Tb–S": 2.72}, "neighbours": {"Tb": "8 S (2 at 2.72, 4 at 2.87 and 2 at 3.28 Å)", "Yb": "6 S (2 at 2.63 and 4 at 2.71 Å) [YbS₆ octahedron, angles 85 to 95°]", "S1": "2 Yb at 2.63 Å and 2 Tb at 2.72 Å", "S2": "2 Yb at 2.71 Å and 3 Tb (2 at 2.87 and 1 at 3.28 Å)"}, "shortest_distances_of_other_pairs_Å": {"Tb–Tb": 3.8, "Yb–Yb": 3.8, "Tb–Yb": 3.92}, "lowest_mixture_of_other_formulas": [{"formula": "Yb8S11", "space_group": "Cmcm", "share_of_atoms": 0.475, "formation_energy_eV_per_atom": -2.197, "structure_is_by_analogy": true}, {"formula": "Tb2S3", "space_group": "Pnma", "share_of_atoms": 0.375, "formation_energy_eV_per_atom": -2.41, "structure_is_from": "the Materials Project"}, {"formula": "TbS2", "space_group": "P2_1/c", "share_of_atoms": 0.15, "formation_energy_eV_per_atom": -2.016, "structure_is_from": "the Materials Project"}], "energy_above_that_mixture_meV_per_atom": 34}, "notes_on_the_results": {"notes": ["Through its 8 S, Tb shares faces with 2 Tb, edges with 4 Tb and 6 Yb, and corners with 4 Yb. Through its 6 S, Yb shares edges with 6 Tb and 2 Yb, and corners with 4 Tb and 2 Yb (Yb–S–Yb 127°).", "The formation energy is relative to hcp Tb (taken without spin, though weak 5d moments would lower that metal by about 20 meV per atom in r²SCAN with 4f frozen), fcc Yb and orthorhombic S₈.", "Another structure of this formula, one built by analogy in space group Pnma, lies 31 meV per atom above the crystal.", "The relaxed crystal is itself among the listed phases, one built by analogy with a form of CeYbS₃.", "Holding 4f in the core leaves false steps in formation energy from one lanthanide to the next. The energy above the hull mostly cancels these steps. r²SCAN binds trivalent Yb too weakly, by about 0.6 eV for each Yb atom beyond its usual error, and divalent YbCl₂ by 0.4, in our tests against measurement. It also puts Yb's filled 4f levels too high, which narrows the gap of a compound of divalent Yb or closes it. A frozen 4f shell overstates the lanthanides' contraction.", "In VASP's r²SCAN, any gap with spin–orbit coupling is at most 0.05 eV."]}, "run_times": {"relaxation_and_ground_state": ["The learned potential PET-OMat, first guess at the structure, which DFT may not use (10 atoms): 10 s on 4 vCPUs (AMD EPYC).", "Our DFT code, r²SCAN single point, 6 runs (10 atoms): from 11 s (162 k-points, light settings) to 28 s (192 k-points, spin-polarised, light settings) on 4 vCPUs (Intel Xeon), summing to 2.2 min.", "Our DFT code, r²SCAN single point, 11 runs (spin-polarised): from 8 s (10 atoms, 162 k-points, light settings) to 81 s (20 atoms, 240 k-points) on 16 vCPUs (Intel Xeon), summing to 5.1 min.", "Our DFT code, r²SCAN relaxation (10 atoms, 160 k-points, spin-polarised, 6 steps): 12 s on 16 vCPUs (Intel Xeon).", "Our DFT code, r²SCAN single point with band energies, 2 runs (20 atoms, 240 k-points, spin-polarised): 86 s (bands at 41 k-points) and 2.3 min (bands at 172 k-points) on 16 vCPUs (Intel Xeon)."]}}